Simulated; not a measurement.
{"step": "CH2CH* → C2H2* + H*", "face": "TiSi(210)", "about": "Part of a network of reactions for the thermal atomic layer deposition of TiSi on itself. The slab was cut from the crystal at rev-vdW-DF2's lattice (a = 6.520, b = 3.632, c = 4.994 Å), and is 8.2 Å thick, with its lowest 56% of atoms held and Si outermost. In rev-vdW-DF2 it had the lowest surface energy of 38 endings of 9 low-index faces that aren't polar, each in its smallest cell, at chemical potentials midway between those of the film's equilibria with its two neighbouring solids. In rev-vdW-DF2's tests of this slab with Cl, CO and an adatom, a finer k-mesh than the energies' moved an energy of adsorption by up to 0.005 eV (0.3%), a wider cell (where the site was the same) by 0.006 eV (0.4%), and more held layers by 0.03 eV (1.6%), where the percentages are of those energies' mean size.", "method": "Plane-wave PAW DFT in our DFT code. rev-vdW-DF2 made the structures and vibrations, from starts that learned potentials proposed, and r²SCAN+rVV10, optB88-vdW and RPBE are single points on those structures. optB88-vdW is close kin to rev-vdW-DF2, so their agreement shows little, and RPBE has no dispersion, so it binds large fragments too weakly. A star marks what is adsorbed. Each fragment is alone in its cell on a clean face, where a film that grows is crowded and rough. Energies are electronic, with no zero-point energy unless they say so. The slab is Ti32Si32, with its lowest 36 atoms held, in a cell of 0.97 nm² by 25 Å, with a dipole correction. Its k-mesh is 2×2 shifted for structures and 3×3 shifted for energies, which are extrapolated from a Gaussian smearing of 0.2 eV. Each energy had a search for lower electronic states. rev-vdW-DF2's also tested for a magnet, and the other methods have spin only where it found one. Wavenumbers are with the slab held still, so by the reduced mass the stretch of a bond to one of its atoms is too low, by up to about half where that atom is much the lighter. Reactants and products are each at their lowest found, and apart, from runs that aren't among those timed here. Atoms count as bonded within 1.22 times the sum of their covalent radii plus 0.1 Å, and hollows of different stacking aren't told apart.", "search": "The learned potential PET-MAD began 18 scans and 40 guesses with the bonds half made, and refined the lowest, which it also tried at 24 other places. Another learned potential climbed from 32 copies of the lowest tops. DFT tried 3 of the lowest paths, and a lower one may exist. Moves between sites and conformers are taken to be faster than the step. One calculator jumped between all these structures, which is the likely cause of any warning on its trajectory's energy.", "known_errors": ["Against 15 barriers of small molecules on Ru, Rh, Ir and NiAl, derived from measurements (three are those of functionals that match molecular beams, one of them RPBE), the mean absolute error was 0.41 eV (46% of the mean size) in rev-vdW-DF2, 0.50 (55%) in r²SCAN+rVV10, 0.35 (39%) in optB88-vdW and 0.16 (18%) in RPBE. On average rev-vdW-DF2 put the 7 from the gas 0.56 eV (77%) too low, the 5 splittings on the surface 0.29 eV (31%) too low and the 3 recombinations 0.28 eV (22%) too high. In rev-vdW-DF2, 29 differences between them of over 0.2 eV (0.87 on average) were 58% off, and 86% had the right sign. So rev-vdW-DF2 missed our pass mark (0.2 eV and 25%, with differences under 50% off and 85% right in sign). RPBE met it. Trends between faces are barely tested. No measured case had a halogen, a precursor or a large ligand, or was on Mo or a silicide.", "A random 162 steps were searched again on PET-MAD alone, about three times as hard and from another seed. In rev-vdW-DF2 its top was over 0.1 eV lower (about 14% of a typical barrier) in 24, and that much higher in 11. Only 10 of the lower ones were converged saddles that lead to the products, and those were at most 0.5 eV lower.", "As a test of the program alone, VASP made r²SCAN+rVV10 single points on the same structures for 1099 steps of smaller fragments without spin. Its barriers differed from our DFT code's by a mean 0.004 eV (0.6% of their mean size), and by at most 0.03."], "outcome": "The top is a saddle that was converged on DFT's forces, with a negative curvature along its mode. DFT relaxations from its two sides gave the structures before and after it. Those could stop at 0.05 eV/Å, so either may be a shelf and no true minimum.", "top_above_the_reactants_eV": {"rev-vdW-DF2": 0.74, "r²SCAN+rVV10": 0.79, "optB88-vdW": 0.84, "RPBE": 0.88, "range": "0.14 eV, 17% of their mean size (0.10 eV without RPBE)"}, "reaction_energy_eV": {"rev-vdW-DF2": 0.01, "r²SCAN+rVV10": 0.0, "optB88-vdW": 0.08, "RPBE": 0.19, "range": "0.19 eV, of values near zero (0.08 eV without RPBE)", "signs": "too near zero to tell"}, "rates": {"about": "By transition-state theory, at kT/h over the highest in free energy of the top and the two sides, with no tunnelling, diffusion or count of equivalent paths. Where two fragments meet, a constant is per site, and is to be multiplied by both coverages. The adsorbate's atoms vibrate harmonically on a rigid slab, with imaginary modes and those under 50 cm⁻¹ raised to that, which understates the entropy of what is loosely bound.", "°C": [200, 300, 400], "forward": {"rev-vdW-DF2_zero_point_change_to_the_top_eV": -0.12, "rev-vdW-DF2_prefactor_over_the_top_at_300_°C_per_s": "3.9e+12", "log10_rate_constant_per_s": {"rev-vdW-DF2": [5.9, 7.1, 8.0], "r²SCAN+rVV10": [5.4, 6.7, 7.6], "optB88-vdW": [4.9, 6.3, 7.2], "RPBE": [4.4, 5.9, 6.9], "range": [1.5, 1.2, 1.1], "range_without_RPBE": [1.0, 0.8, 0.8]}}, "backward": {"rev-vdW-DF2_zero_point_change_to_the_top_eV": -0.03, "rev-vdW-DF2_prefactor_over_the_top_at_300_°C_per_s": "9.8e+12", "log10_rate_constant_per_s": {"rev-vdW-DF2": [5.5, 6.8, 7.8], "r²SCAN+rVV10": [4.9, 6.3, 7.4], "optB88-vdW": [5.2, 6.6, 7.6], "RPBE": [5.8, 7.1, 8.0], "range": [0.9, 0.8, 0.6], "range_without_RPBE": [0.6, 0.5, 0.4]}}}, "in_rev-vdW-DF2": {"apart": {"CH2CH*": "C to 1 Si and 2 Ti; H to 1 Ti; C to 1 Ti", "C2H2*": "C to 1 Si and 2 Ti (×2)", "H*": "H to 1 Si and 2 Ti"}, "along_the_path": {"before": {"eV_against_the_top_on_the_structures_mesh": -0.14, "parting_C3–H5_Å": 1.19, "bonded": "C to 1 Si and 2 Ti (×2); H to 1 Ti"}, "top": {"eV_against_the_top_on_the_structures_mesh": 0.0, "parting_C3–H5_Å": 1.52, "bonded": "C to 1 Si and 2 Ti (×2); H to 1 Ti"}, "after": {"eV_against_the_top_on_the_structures_mesh": -0.67, "parting_C3–H5_Å": 2.55, "bonded": "C to 1 Si and 2 Ti (×2); H to 2 Ti"}}, "at_the_top": {"bonds_to_the_slab_Å": {"C1–Si(s)": [2.0], "C1–Ti(s)": [2.17, 2.34], "C3–Si(s)": [1.99], "C3–Ti(s)": [2.2, 2.56], "H5–Ti(s)": [1.81]}, "own_bonds_Å": {"C1–H2": 1.1, "C1–C3": 1.45, "C3–H4": 1.1}, "bader_charge_e": -1.79, "bader_charges_e": {"C1": -0.94, "H2": 0.05, "C3": -0.79, "H4": 0.07, "H5": -0.18}, "work_function_eV": {"clean": 4.59, "with_it": 4.18}, "d_band_centre_of_the_bonded_atoms_when_clean_eV": 1.05, "largest_move_of_a_slab_atom_Å": 0.15, "wavenumbers_cm-1": "949i 272 305 383 460 572 702 740 939 1023 1089 1167 1557 2988 3001", "structure_Å": "C1 0.00 0.00 0.83; H2 -0.16 -0.68 1.67; C3 0.93 1.09 1.03; H4 1.16 1.32 2.08; H5 2.39 0.74 0.77; Si(s) -0.68 -1.02 -0.75; Ti(s) 1.70 0.09 -0.78; Ti(s) -1.23 1.38 -0.31; Si(s) 0.95 2.78 -0.02"}}, "run_times": ["a search for a fragment's poses with the learned potential PET-MAD (69 atoms): 147 s on 16 vCPUs (AMD EPYC).", "a search for a step's saddles with the learned potential PET-MAD (69 atoms): 494 s on 16 vCPUs (AMD EPYC).", "rev-vdW-DF2 search for a saddle and its ends in our DFT code, with the learned potential PET-MAD choosing the steps (69 atoms): 692 s on 16 vCPUs (Intel Xeon).", "rev-vdW-DF2 relaxation of a slab in our DFT code (64 atoms): 52 s on 16 vCPUs (Intel Xeon).", "rev-vdW-DF2 single point on a slab in our DFT code, with a search for lower electronic states, 3 runs (64 to 69 atoms): 60 to 227 s each on 16 vCPUs (AMD EPYC, Intel Xeon).", "r²SCAN+rVV10 single point on a slab in our DFT code, with a search for lower electronic states, 2 runs (64 to 69 atoms): 282 to 346 s each on 16 vCPUs (Intel Xeon).", "optB88-vdW single point on a slab in our DFT code, with a search for lower electronic states, 2 runs (64 to 69 atoms): 39 to 72 s each on 16 vCPUs (Intel Xeon).", "RPBE single point on a slab in our DFT code, with a search for lower electronic states, 2 runs (64 to 69 atoms): 32 s each on 16 vCPUs (AMD EPYC, Intel Xeon).", "searches for saddles and their ends with a learned potential, and not DFT (69 atoms): 20 s on one shared H100.", "rev-vdW-DF2 force constants of an adsorbate by finite differences in our DFT code (69 atoms): 651 s on 16 vCPUs (Intel Xeon)."]}